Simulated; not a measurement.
{"layers_of": "I", "formula": "I", "series": "Only the coverage changes.", "face": "C54-TiSi₂(111)", "about": "Part of a network of reactions for the thermal atomic layer deposition of TiSi2 on itself. The slab was cut from the crystal at rev-vdW-DF2's lattice (a = 4.805, b = 8.267, c = 8.541 Å), and is 6.9 Å thick, with its lowest 42% of atoms held and Si outermost. In rev-vdW-DF2 it had the lowest surface energy of 26 endings of 9 low-index faces that aren't polar, each in its smallest cell, at chemical potentials midway between those of the film's equilibria with its two neighbouring solids. In rev-vdW-DF2's tests of this slab with Cl, CO and an adatom, a finer k-mesh than the energies' moved an energy of adsorption by up to 0.01 eV (1.1%), a wider cell (where the site was the same) by 0.006 eV (0.5%), and more held layers by 0.04 eV (3.5%), where the percentages are of those energies' mean size. The film is taken to be this form of the crystal, though it may grow in another, or be amorphous.", "method": "Plane-wave PAW DFT in our DFT code. rev-vdW-DF2 made the structures and vibrations, from starts that learned potentials proposed, and r²SCAN+rVV10, optB88-vdW and RPBE are single points on those structures. optB88-vdW is close kin to rev-vdW-DF2, so their agreement shows little. RPBE has no dispersion, so it binds large fragments too weakly, to the slab and to each other. A star marks what is adsorbed. Energies are electronic, with no zero-point energy unless they say so. PET-MAD ran with D3 dispersion. The slab is Ti24Si48, with its lowest 30 atoms held, in a cell of 1.36 nm² by 22.5 Å, with a dipole correction. Its k-mesh is 2×2 shifted for structures and 3×3 for energies, which are extrapolated from a Gaussian smearing of 0.2 eV. Each energy had a search for lower electronic states. rev-vdW-DF2's also tested for a magnet, and the other methods have spin only where it found one. Each layer is the lowest that was found with every copy whole and touching the slab, and with no atom of the slab over about 1.8 Å from its site. It has to repeat with the cell, so an order that doesn't fit is missed. Copies may not come within bonding distance, of about 1.25 single bonds, except by metal, Si or B atoms, or as bare P. Nothing here tests a layer against breaking up, or against a compound of the film.", "known_errors": ["Against 9 binding energies of H, O and small molecules on Ru, Rh and Ir, derived from measurements, the mean absolute error was 0.33 eV (29% of the mean size) in rev-vdW-DF2, 0.49 (43%) in r²SCAN+rVV10, 0.33 (29%) in optB88-vdW and 0.29 (25%) in RPBE. In rev-vdW-DF2, all of them were too strong. RPBE's error is mostly that of NH₃ and two alkanes, which it binds too weakly or not at all. In rev-vdW-DF2, 7 differences between them of over 0.2 eV (0.61 on average) were 25% off, and 100% had the right sign. So rev-vdW-DF2 missed our pass mark (0.2 eV and 25%, with differences under 50% off and 85% right in sign). Trends between faces are barely tested. No measured case had a halogen, a precursor or a large ligand, or was on Mo or a compound.", "Against the 7 densest layers seen in vacuum on Ru and Rh, the mean absolute error was 0.10 of a layer (17% of the mean size) in rev-vdW-DF2, 0.14 (23%) in r²SCAN+rVV10, 0.10 (17%) in optB88-vdW and 0.08 (14%) in RPBE. Ours end where one more molecule binds by under 30 kT, partly at assumed temperatures, and Cl's and Br's were 56% and 31% too dense in rev-vdW-DF2, though slow sticking may limit the measured ones. Against 2 measured falls of binding with coverage on Ru, the mean absolute error was 0.18 eV (41% of the mean size) in rev-vdW-DF2, 0.15 (34%) in r²SCAN+rVV10, 0.18 (40%) in optB88-vdW and 0.07 (16%) in RPBE. So rev-vdW-DF2 met our pass mark (20% in the layers, and 0.2 eV and 50% in the falls). No measured case was of a large ligand, or on Mo or a compound.", "For 42 random fragments and faces, a search twice as long from another seed differed by 0.010 eV a copy on average over 216 counts (4% of their mean change with coverage), and 0.24 at worst, where no atom of the slab had moved by over 0.8 Å. Where one had, it was 0.037 eV a copy on average over 69 counts (11% of their mean change with coverage), and 0.23 at worst.", "In 54 random cases with no spin in the narrower cells, VASP's r²SCAN+rVV10 gave the changes in a copy's mean energy with coverage within 0.011 eV of this program's on average (2.4% of their mean size), and 0.05 eV at worst."], "search": "At each count the learned potential PET-MAD began 64 to 96 relaxations, of ordered and random arrangements and of changes to the lowest. Another learned potential also ranked the lowest, with short anneals. DFT relaxed up to 4 of each count, and a lower one may exist.", "reaction": "½ I2(g) → I*", "how_to_read": "A further copy's energy is the mean for those added since the row before. Structures have z from the clean slab's highest atom. Only the last listed copy vibrates, with everything else still, and it needn't be a typical one.", "clean_face_in_rev-vdW-DF2": {"sides_Å": [[11.89, 0.0], [-3.26, 11.46]], "repeats_of_its_smallest_cell": 6, "work_function_eV": 4.68, "highest_atoms_Å": "Si 5.89 2.70 -2.36; Si -0.05 2.70 -2.36; Si 8.77 6.52 -2.36; Si 2.82 6.52 -2.36; Si 5.70 10.34 -2.36; Si -0.24 10.34 -2.36; Ti 1.99 1.18 -1.77; Ti 7.94 1.18 -1.77; Ti 4.87 5.00 -1.77; Ti -1.08 5.00 -1.77; Ti 1.80 8.82 -1.77; Ti 7.74 8.82 -1.77; Ti 4.92 0.45 -1.00; Ti 10.87 0.45 -1.00; Ti 7.80 4.27 -1.00; Ti 1.86 4.27 -1.00; Ti 4.73 8.09 -1.00; Ti -1.21 8.09 -1.00; Si 3.81 2.75 -0.64; Si 9.75 2.75 -0.64; Si 6.68 6.57 -0.64; Si 0.74 6.57 -0.64; Si 3.61 10.39 -0.64; Si -2.33 10.39 -0.64; Si 6.14 2.61 0.00; Si 0.20 2.61 0.00; Si 9.02 6.43 0.00; Si 3.07 6.43 0.00; Si 5.95 10.25 0.00; Si 0.01 10.25 0.00"}, "layers": [{"copies": 1, "per_nm²": 0.7, "each_further_copy_eV": {"rev-vdW-DF2": -1.34, "r²SCAN+rVV10": -1.41, "optB88-vdW": -1.34, "RPBE": -0.97, "range": "0.44 eV, 35% of their mean size (0.07 eV without RPBE)", "signs": "agree"}, "in_rev-vdW-DF2": {"copies_by_their_bonds": {"I to 1 Si and 1 Ti": 1}, "bonds_to_the_slab_Å": {"I–Si": "2.68", "I–Ti": "3.03"}, "mean_bader_charge_e": -0.39, "work_function_eV": 4.79, "largest_move_of_a_slab_atom_Å": 0.14, "the_last_copy's_wavenumbers_cm-1": "29 45 100", "structure_Å": "I 1.54 3.66 2.03"}}, {"copies": 3, "per_nm²": 2.2, "each_further_copy_eV": {"rev-vdW-DF2": -1.34, "r²SCAN+rVV10": -1.38, "optB88-vdW": -1.35, "RPBE": -0.86, "range": "0.52 eV, 42% of their mean size (0.04 eV without RPBE)", "signs": "agree"}, "mean_of_all_copies_eV": {"rev-vdW-DF2": -1.34, "r²SCAN+rVV10": -1.39, "optB88-vdW": -1.35, "RPBE": -0.9}, "in_rev-vdW-DF2": {"copies_by_their_bonds": {"I to 1 Si and 1 Ti": 3}, "bonds_to_the_slab_Å": {"I–Si": "2.67 to 2.79", "I–Ti": "3.02 to 3.03"}, "to_the_nearest_other_copy_Å": "4.32 to 5.63", "mean_bader_charge_e": -0.39, "work_function_eV": 4.9, "largest_move_of_a_slab_atom_Å": 0.12, "the_last_copy's_wavenumbers_cm-1": "34 48 102", "structure_Å": "I 5.73 7.42 1.86; I -0.22 7.47 1.86; I 1.62 3.57 2.01"}}, {"copies": 5, "per_nm²": 3.7, "each_further_copy_eV": {"rev-vdW-DF2": -1.36, "r²SCAN+rVV10": -1.49, "optB88-vdW": -1.36, "RPBE": -1.0, "range": "0.49 eV, 38% of their mean size (0.13 eV without RPBE)", "signs": "agree"}, "mean_of_all_copies_eV": {"rev-vdW-DF2": -1.35, "r²SCAN+rVV10": -1.43, "optB88-vdW": -1.35, "RPBE": -0.94}, "in_rev-vdW-DF2": {"copies_by_their_bonds": {"I to 1 Si and 1 Ti": 5}, "bonds_to_the_slab_Å": {"I–Si": "2.63 to 2.65", "I–Ti": "3.02 to 3.08"}, "to_the_nearest_other_copy_Å": "4.76 to 4.78", "mean_bader_charge_e": -0.38, "work_function_eV": 4.79, "largest_move_of_a_slab_atom_Å": 0.18, "the_last_copy's_wavenumbers_cm-1": "30 45 105", "structure_Å": "I 4.38 7.39 2.05; I 1.49 3.59 2.04; I 7.26 11.20 2.04; I -1.54 7.41 2.04; I 1.29 11.23 2.05"}}, {"copies": 6, "per_nm²": 4.4, "each_further_copy_eV": {"rev-vdW-DF2": -1.35, "r²SCAN+rVV10": -1.44, "optB88-vdW": -1.37, "RPBE": -0.89, "range": "0.55 eV, 44% of their mean size (0.09 eV without RPBE)", "signs": "agree"}, "mean_of_all_copies_eV": {"rev-vdW-DF2": -1.35, "r²SCAN+rVV10": -1.43, "optB88-vdW": -1.35, "RPBE": -0.93}, "in_rev-vdW-DF2": {"copies_by_their_bonds": {"I to 1 Si and 1 Ti": 6}, "bonds_to_the_slab_Å": {"I–Si": "2.63", "I–Ti": "3.05 to 3.06"}, "to_the_nearest_other_copy_Å": "4.78", "mean_bader_charge_e": -0.38, "work_function_eV": 4.78, "largest_move_of_a_slab_atom_Å": 0.12, "the_last_copy's_wavenumbers_cm-1": "31 49 104", "structure_Å": "I 7.47 3.57 2.05; I 1.33 11.21 2.05; I 1.53 3.57 2.05; I 7.27 11.21 2.05; I 4.40 7.39 2.05; I 10.34 7.39 2.05"}}, {"copies": 7, "per_nm²": 5.1, "each_further_copy_eV": {"rev-vdW-DF2": -0.82, "r²SCAN+rVV10": -0.79, "optB88-vdW": -0.86, "RPBE": -0.11, "range": "0.75 eV, 116% of their mean size (0.07 eV without RPBE)", "signs": "agree"}, "mean_of_all_copies_eV": {"rev-vdW-DF2": -1.27, "r²SCAN+rVV10": -1.34, "optB88-vdW": -1.28, "RPBE": -0.81}, "in_rev-vdW-DF2": {"copies_by_their_bonds": {"I to 1 Si and 1 Ti": 6, "I to 1 Si": 1}, "bonds_to_the_slab_Å": {"I–Si": "2.57 to 2.75", "I–Ti": "2.94 to 3.10"}, "to_the_nearest_other_copy_Å": "3.84 to 4.58", "mean_bader_charge_e": -0.37, "work_function_eV": 4.95, "largest_move_of_a_slab_atom_Å": 0.58, "the_last_copy_is_bonded": "I to 1 Si", "the_last_copy's_wavenumbers_cm-1": "48 55 115", "structure_Å": "I 7.42 3.58 1.98; I 1.40 11.16 2.01; I 3.08 4.33 1.94; I -2.98 11.38 1.76; I 5.63 8.19 1.98; I -1.56 7.46 1.99; I -0.65 3.50 2.81"}}, {"copies": 8, "per_nm²": 5.9, "each_further_copy_eV": {"rev-vdW-DF2": -0.9, "r²SCAN+rVV10": -1.0, "optB88-vdW": -0.92, "RPBE": -0.28, "range": "0.72 eV, 93% of their mean size (0.10 eV without RPBE)", "signs": "agree"}, "mean_of_all_copies_eV": {"rev-vdW-DF2": -1.23, "r²SCAN+rVV10": -1.3, "optB88-vdW": -1.24, "RPBE": -0.75}, "in_rev-vdW-DF2": {"copies_by_their_bonds": {"I to 1 Si and 1 Ti": 6, "I to 1 Si": 2}, "bonds_to_the_slab_Å": {"I–Si": "2.56 to 2.72", "I–Ti": "2.93 to 3.01"}, "to_the_nearest_other_copy_Å": "3.74 to 4.12", "mean_bader_charge_e": -0.37, "work_function_eV": 4.99, "largest_move_of_a_slab_atom_Å": 0.73, "the_last_copy_is_bonded": "I to 1 Si and 1 Ti", "the_last_copy's_wavenumbers_cm-1": "34 63 120", "structure_Å": "I 4.51 7.29 1.97; I 0.29 7.75 1.60; I -0.92 11.27 2.81; I 7.12 11.28 1.97; I 8.54 7.11 2.74; I 2.82 11.11 1.81; I 1.38 3.73 1.99; I 7.26 3.68 1.98"}}, {"copies": 9, "per_nm²": 6.6, "mean_of_all_copies_eV": {"rev-vdW-DF2": -1.21, "r²SCAN+rVV10": -1.26, "optB88-vdW": -1.21, "RPBE": -0.67}, "in_rev-vdW-DF2": {"copies_by_their_bonds": {"I to 1 Si and 1 Ti": 6, "I to 1 Si": 2, "I to 1 Si and 2 Ti": 1}, "bonds_to_the_slab_Å": {"I–Si": "2.53 to 2.78", "I–Ti": "2.87 to 3.12"}, "to_the_nearest_other_copy_Å": "3.81 to 4.09", "mean_bader_charge_e": -0.37, "work_function_eV": 4.91, "largest_move_of_a_slab_atom_Å": 1.13, "the_last_copy_is_bonded": "I to 1 Si and 1 Ti", "the_last_copy's_wavenumbers_cm-1": "45 54 102", "structure_Å": "I 3.01 3.58 1.85; I 8.85 0.37 1.13; I -2.52 11.69 1.55; I 7.24 3.82 1.98; I 7.20 8.68 2.70; I 3.57 7.66 1.98; I -0.77 3.47 2.87; I 1.55 11.23 1.95; I -1.09 7.37 1.89"}}, {"copies": 10, "per_nm²": 7.3, "mean_of_all_copies_eV": {"rev-vdW-DF2": -1.14, "r²SCAN+rVV10": -1.18, "optB88-vdW": -1.14, "RPBE": -0.58}, "in_rev-vdW-DF2": {"copies_by_their_bonds": {"I to 1 Si and 1 Ti": 5, "I to 1 Si": 3, "I to 1 Si and 2 Ti": 1, "I to 2 Si and 2 Ti": 1}, "bonds_to_the_slab_Å": {"I–Si": "2.52 to 2.96", "I–Ti": "2.76 to 3.05"}, "to_the_nearest_other_copy_Å": "3.41 to 3.82", "mean_bader_charge_e": -0.37, "work_function_eV": 4.89, "largest_move_of_a_slab_atom_Å": 1.48, "the_last_copy_is_bonded": "I to 1 Si", "the_last_copy's_wavenumbers_cm-1": "45 60 126", "structure_Å": "I 2.78 3.32 1.80; I 8.80 0.45 1.13; I -2.66 11.54 1.66; I 7.32 3.76 2.00; I -1.45 7.45 1.92; I 6.76 8.70 2.78; I 4.59 6.07 0.92; I -0.81 3.53 2.84; I 1.58 11.39 1.91; I 2.16 7.80 3.08"}}, {"copies": 12, "per_nm²": 8.8, "mean_of_all_copies_eV": {"rev-vdW-DF2": -0.91, "r²SCAN+rVV10": -0.94, "optB88-vdW": -0.9, "RPBE": -0.32}, "in_rev-vdW-DF2": {"copies_by_their_bonds": {"I to 1 Si": 4, "I to 1 Si and 1 Ti": 3, "I to 2 Si and 1 Ti": 2, "I to 1 Si and 2 Ti": 2, "I to 1 Si and 3 Ti": 1}, "bonds_to_the_slab_Å": {"I–Si": "2.51 to 3.10", "I–Ti": "2.80 to 3.23"}, "to_the_nearest_other_copy_Å": "3.36 to 3.63", "mean_bader_charge_e": -0.35, "work_function_eV": 4.97, "largest_move_of_a_slab_atom_Å": 1.53, "the_last_copy_is_bonded": "I to 1 Si", "the_last_copy's_wavenumbers_cm-1": "57 68 100", "structure_Å": "I 4.66 9.32 1.48; I -0.87 7.68 1.91; I 5.44 5.75 0.88; I 2.96 3.52 1.62; I 1.24 11.08 1.85; I -0.22 3.32 3.03; I 7.86 9.15 2.95; I 6.24 2.28 3.00; I 8.57 4.76 2.04; I 9.12 0.99 1.18; I 1.06 0.48 1.08; I 2.46 7.00 2.97"}}], "denser_layers": "With 13 copies DFT's relaxations left no such layer: one of the slab's atoms left its site (1 start). So the last row is where the search ended, and a real layer may saturate before or after it.", "lower_structures": ["In rev-vdW-DF2, with 12 in the cell, a start in which one of the slab's atoms left its site ended 0.49 eV a cell lower, so that layer is at best metastable."], "whether_the_methods_agree_on_further_copies": {"margin_eV": 0.05, "on_each_member's_sign": {"agree": 6, "disagree": 0}, "on_each_pair's_order": {"agree": 9, "disagree": 0, "too_close_to_tell": 6}}, "doubts": ["Some of these results are doubtful; see the notes after them."], "notes_on_the_results": {"doubts": ["With 9, 10, 12 in the cell, atoms of the slab move by up to 1.5 Å, which the listed structures don't show. So those energies include a lifting of atoms or a rebuilding of the face, which wasn't searched for itself. They can lie several eV a cell above the lowest, so no further copy's energy is listed between such a row and the next."]}, "run_times": ["a search for a fragment's layers with the learned potential PET-MAD (90 atoms): 1,979 s on 16 vCPUs (AMD EPYC).", "anneals by molecular dynamics, and relaxations with a learned potential, and not DFT, 10 runs (73 to 85 atoms): 81 to 116 s each on one shared H100.", "relaxations with a learned potential, and not DFT, 10 runs (73 to 85 atoms): 1 to 3 s each on one shared H100.", "rev-vdW-DF2 relaxation of a slab in our DFT code, 38 runs (72 to 85 atoms): 25 to 276 s each on 16 vCPUs (AMD EPYC).", "rev-vdW-DF2 single point on a slab in our DFT code, with a search for lower electronic states, 11 runs (72 to 84 atoms): 15 to 350 s each on 16 vCPUs (AMD EPYC).", "r²SCAN+rVV10 single point on a slab in our DFT code, with a search for lower electronic states, 10 runs (72 to 84 atoms): 68 to 153 s each on 16 vCPUs (AMD EPYC).", "optB88-vdW single point on a slab in our DFT code, with a search for lower electronic states, 10 runs (72 to 84 atoms): 23 to 66 s each on 16 vCPUs (AMD EPYC).", "RPBE single point on a slab in our DFT code, with a search for lower electronic states, 10 runs (72 to 84 atoms): 31 to 56 s each on 16 vCPUs (AMD EPYC).", "rev-vdW-DF2 force constants of an adsorbate by finite differences in our DFT code, 9 runs (73 to 84 atoms): 79 to 115 s each on 16 vCPUs (AMD EPYC)."]}